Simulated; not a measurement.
{"title": "Cl₂ breaking the Si–Si back bond of (*Si)₂SiF₂, on Si(100)-(2×1), with one F on each dimer atom (after 1 F₂)", "sort": "cleavage of a back bond", "process": "chemical etching, by neutral molecules or atoms in a vacuum, with no ions, light or solvent", "equation": "(*Si)₂SiF₂ + Cl₂(g) → (*Si)SiClF₂ + *SiCl", "notation": "A star marks an atom that is bound to the rest of the solid, a dot a dangling bond, and (g) one molecule or atom in the gas.", "surface": "Si(100)-(2×1), with one F on each dimer atom. The surface had already been through (*Si)₂(*SiF)SiF + F₂(g) → (*Si)₂SiF₂ + *SiF₂. Each earlier step gave the lowest such product that a search found, whatever its barrier.", "molecules": ["Cl₂, chlorine"], "series": [{"series": "A molecule breaks one of a surface atom's bonds (the proton's relay: none; the surface: Si(100)-(2×1), with one F on each dimer atom; the site: 1; the bond: to *Si (a back bond); the atom's end groups: F₂; the atom's bonds to the solid: 2; the earlier steps: 1 × F₂)", "what_changes": "the etchant", "here": "Cl₂"}, {"series": "A molecule breaks one of a surface atom's bonds (the etchant: Cl₂; the proton's relay: none; the atom's end groups: F₂; the atom's bonds to the solid: 2; the earlier steps: 1 × F₂; the kind of bond: one to the solid)", "what_changes": "the surface and its site", "here": "Si(100)-(2×1), with one F on each dimer atom; site 1; (*Si)₂SiF₂; bond to *Si (a back bond)"}, {"series": "A molecule breaks one of a surface atom's bonds (the etchant: Cl₂; the proton's relay: none; the surface: Si(100)-(2×1), with one F on each dimer atom; the site: 1; the atom's end groups at first: F; the kind of bond: one to the solid; the earlier steps' gas: F₂)", "what_changes": "the number of earlier steps on that atom", "here": "1, (*Si)₂SiF₂, bond to *Si (a back bond)"}], "method": {"slab": "The slab was cut from the bulk crystal, with 7 atomic layers and an H-capped back. The lowest 2 layers and their H are held. For this record DFT relaxed all but the 32 held atoms of the slab's 82 (Si₅₆H₁₆F₁₀), in a periodic cell of 10.87 by 10.87 Å at 90° (1.18 nm²) that is 27.5 Å high. The cell's sides and the held atoms' places were set beforehand, with our DFT code, another plane-wave PAW code.", "dft": "Plane-wave PAW DFT in VASP 6.6.1, with a cutoff of 500 eV, a 2×2 mesh of k-points shifted from Γ by 0.5 and 0.5 of a step, Gaussian smearing of 0.01 eV and a dipole correction. Each gas is one molecule in a box, at the same cutoff. The PAW datasets are VASP's Cl_h, F_GW_new, H_GW and Si, whose projectors are applied in real space on slabs. Structures were converged on r²SCAN+rVV10's own forces, to 0.03 eV/Å unless a doubt says otherwise, by our optimiser, in which a learned potential only chooses the next point. Each energy is then a single point from a fresh start, with its total moment held at a whole number. Where a closed shell on a slab had orbitals that polarise easily, or a narrow gap, a start with opposed moments was tried too, and a triplet if that won, if the gap was narrow or, in r²SCAN+rVV10, if one atom had filled and empty levels close together. A molecule with a small gap was tried at other total moments. Other methods began from r²SCAN+rVV10's moments, and on a slab kept an open shell's total. The lowest state is given, and that search can miss a lower one. The values in HSE06-D3(BJ), rev-vdW-DF2 and RPBE are such single points on r²SCAN+rVV10's structures, and not those methods' own minima or saddles. RPBE has no dispersion term, so can put a state that dispersion binds, as it does a large adsorbed molecule, far too high. Short launches in RPBE start each run, seed its spins, and print the charges of r²SCAN+rVV10's orbitals, which they then hold still. Their energies and forces, of which VASP can warn, aren't used. HSE06's exact exchange is on VASP's coarser grid (PRECFOCK = Fast), which by an estimate puts about 1% of such cases off by 0.02 to 0.05 eV, or over 10% of a small value.", "search": "Paths were searched with the potential PET-MAD (PET-MAD-S 1.6, learned from r²SCAN without spin), with D3(BJ) added. From 2 choices of reacting atoms it relaxed 80 poses with the bonds half made, tried to climb from 2 of them to saddles, and drove the bonds from 26 other starts, and found 0 paths. The lowest paths, if any, were then tried in DFT. Each saddle has a negative curvature in DFT, and was followed down on both sides. A lower path, or another reaction altogether, may exist. Any barrier between the gas and the path's start wasn't searched for in DFT. Beside those counts, a second search from 22 new starts, with another learned potential, offered DFT no further path. Paths that begin after some other reaction were refused. That was so for 23 of the first search's tries, so another reaction may come first. The lowest product was also sought by a second search, from new starts. Products with no other broken bond were also sought from every side of the bond. The searches for paths gave DFT none of this step. In a further try DFT led the etchant to the bond along 2 open lines, which PET-MAD had helped to choose. On a line, one of the etchant's atoms was held near points 0.2 Å apart while the rest relaxed roughly, and was then let go. Saddles were sought freely from the humps of any line that ended as asked. Of 2 starts, 1 gave the step's new bonds with no other change, and 1 took the etchant to another atom or bond. The path that is given came from that try.", "clusters": "A value “on a cluster” is the slab's in HSE06-D3(BJ), plus the named method's less HSE06-D3(BJ)'s on H12Cl2F2Si6, which is cut from each structure around the reacting atoms, with H on its 12 cut bonds. A gas is its own cluster. Those runs are PySCF's, all-electron and scalar-relativistic (X2C), with density fitting and no counterpoise correction. The functionals are in x2c-TZVPPall with added diffuse functions, and the VV10 and rVV10 terms are evaluated on densities that were converged without them. CCSD(T) is on restricted Hartree–Fock orbitals in x2c-TZVPPall, with a frozen core, and without the empty natural orbitals that MP2 and HSE06 hardly fill. MP2 adds those orbitals and the step to x2c-QZVPPall with diffuse functions, without extrapolating. Whatever the cluster leaves out, such as most of a molecule's binding by dispersion, stays the hybrid's. As a test of the cut, the change from r²SCAN+rVV10 to HSE06-D3(BJ) in the barrier differs by 0.03 eV between cluster and slab, or 5% of that value. In six steps of deposition, ωB97M-V's values on a cluster lay a mean 0.07 eV (6%) from its values on the whole slab in our DFT code, mostly binding more, and 0.19 eV (25%) for one adsorption.", "zero_point_terms": "They are harmonic, from the vibrations of 10 atoms at and around the reacting bonds, with all the others held. DFT's are from central differences of 0.03 Å, which soften the turning of an X–H, so that a free H₂'s or HF's reads up to about 200i cm⁻¹. "}, "known_errors": ["Where 17 saddles from the same search were set against experiments, mostly for small molecules on silicon and metals, r²SCAN+rVV10's energy from the gas was off by 0.38 eV on average (70% of their mean size), and too low in 16. Against seven measured activation energies of eliminations from silanes, halodisilanes and germanes in the gas, r²SCAN+rVV10 with zero-point terms was off by 0.18 eV on average (8%), and missed our mark on the changes between like reactions (0.28 eV off, or about 100% of their mean size). On those molecules ωB97M-V (7%) and CCSD(T) (5%) met our marks. The highest step of one atom's removal didn't predict the measured activation energies of eight whole etches of Si and SiO₂, and missed our mark. Three of those, all by halogens or their atoms, had a stage for which no path to a stable product was found, and the other five were off by 0.8 eV on average (about 80%). These checks, and any counts of repeated searches, are from calculations in our DFT code, another code. The quickest 26 of 28 steps that were searched afresh in both codes had the same sort of outcome, though in one a search found only a part of the path. Their r²SCAN+rVV10 barriers and other energies differed by a mean 0.018 eV (under 2%), and by at most 0.05 eV but for two reaction energies (0.13 and 0.28 eV), whose searches probably found different products. The other 2 weren't compared.", "In a random 44 steps with a whole barrier, a harder search from another seed moved that by a mean 0.04 eV (3%), and lowered no highest saddle by over 0.05 eV, but in two it found only a barrier 0.3 or 0.5 eV (5 or 48%) higher. Of eight with a partial or stray path, it lowered one by 1.05 eV (75% of those barriers' mean). Of 11 with no barrier, it gave a saddle in one. ", "Energies are electronic ones, extrapolated to no smearing, with no zero-point, thermal or entropy terms and no spin–orbit coupling. They hold for this slab and coverage, and the slab's size wasn't varied for this case.", "A surface that earlier steps prepared may not be in its lowest form. "], "doubts": ["In this step both of the molecule's halves form new bonds. A step in which one atom is taken and the rest escapes as a radical wasn't searched, and may be easier."], "reacting_bonds": {"mechanism_searched": "The reacting Si atom gains Cl, and the Si atom from which it parts gains Cl.", "site_and_mechanism": "directly", "bonds_to_form": ["Si49–Cl83", "Si48–Cl84"], "bonds_to_break": ["Cl83–Cl84", "Si49–Si48"]}, "outcome": "One saddle was found on the path. A free etchant may well be drawn to another atom first. At the saddle the atoms of one new bond are still 4.0 Å apart. The molecule's second half reaches its atom only as the structure relaxes, on a stretch where no other spin state was tried. It may well land elsewhere, or escape.", "values": [{"quantity": "barrier", "definition": "The energy of the saddle less that of the path's start.", "eV": {"r²SCAN+rVV10": 0.57, "CCSD(T) on a cluster": 1.16, "HSE06-D3(BJ)": 0.87, "rev-vdW-DF2": 0.46, "RPBE": 0.76, "ωB97M-V on a cluster": 1.31}, "agreement": "The slab's 3 methods with dispersion span 0.41 eV, or 72% of r²SCAN+rVV10's value.", "zero_point_term_to_add_eV": {"r²SCAN+rVV10": -0.01}}, {"quantity": "saddle's energy from the gas", "definition": "The energy of the saddle less that of the reactants apart. It's negative where the saddle lies below the gas's level.", "eV": {"r²SCAN+rVV10": 0.33, "CCSD(T) on a cluster": 0.96, "HSE06-D3(BJ)": 0.65, "rev-vdW-DF2": 0.26, "RPBE": 0.93, "ωB97M-V on a cluster": 1.09}, "agreement": "The slab's 3 methods with dispersion agree on the sign, and span 0.39 eV, or 118% of r²SCAN+rVV10's value. RPBE, without dispersion, has the same sign as r²SCAN+rVV10.", "zero_point_term_to_add_eV": {"r²SCAN+rVV10": 0.0}}, {"quantity": "reverse barrier", "definition": "The energy of the saddle less that of the path's end.", "eV": {"r²SCAN+rVV10": 2.92, "CCSD(T) on a cluster": 3.47, "HSE06-D3(BJ)": 3.1, "rev-vdW-DF2": 2.6, "RPBE": 2.18, "ωB97M-V on a cluster": 3.75}, "agreement": "The slab's 3 methods with dispersion span 0.50 eV, or 17% of r²SCAN+rVV10's value.", "zero_point_term_to_add_eV": {"r²SCAN+rVV10": -0.05}}, {"quantity": "largest rise", "definition": "Each method's own largest rise from one state to a later one, between the reactants and the products, among the states that it calculated. In r²SCAN+rVV10 it's from the path's start to the saddle.", "eV": {"r²SCAN+rVV10": 0.57, "CCSD(T) on a cluster": 1.16, "HSE06-D3(BJ)": 0.87, "rev-vdW-DF2": 0.46, "RPBE": 0.93, "ωB97M-V on a cluster": 1.31}, "agreement": "The slab's 3 methods with dispersion span 0.41 eV, or 72% of r²SCAN+rVV10's value.", "zero_point_term_to_add_eV": {"r²SCAN+rVV10": -0.01}}, {"quantity": "adsorption energy", "definition": "The energy of the path's start less that of the reactants apart. It's negative where the gas binds, before it reacts. Only places near the reacting sites were searched.", "eV": {"r²SCAN+rVV10": -0.24, "CCSD(T) on a cluster": -0.21, "HSE06-D3(BJ)": -0.22, "rev-vdW-DF2": -0.21, "RPBE": 0.17, "ωB97M-V on a cluster": -0.22}, "agreement": "The slab's 3 methods with dispersion agree on the sign, and span 0.03 eV, or 12% of r²SCAN+rVV10's value. RPBE, without dispersion, has the opposite sign to r²SCAN+rVV10.", "zero_point_term_to_add_eV": {"r²SCAN+rVV10": 0.01}}, {"quantity": "reaction energy", "definition": "The energy of the path's end less that of the reactants apart. It's negative where the step releases energy. The product is the minimum in which this path ends, and may not be the lowest.", "eV": {"r²SCAN+rVV10": -2.59, "CCSD(T) on a cluster": -2.51, "HSE06-D3(BJ)": -2.45, "rev-vdW-DF2": -2.34, "RPBE": -1.25, "ωB97M-V on a cluster": -2.66}, "agreement": "The slab's 3 methods with dispersion agree on the sign, and span 0.25 eV, or 10% of r²SCAN+rVV10's value. RPBE, without dispersion, has the same sign as r²SCAN+rVV10.", "zero_point_term_to_add_eV": {"r²SCAN+rVV10": 0.05}}, {"quantity": "reaction energy to the lowest product found", "definition": "The same equation's energy, to the lowest product of a separate search over sites and conformers, which a learned potential proposed and DFT relaxed. No path to that product was calculated. This case's series take this value. Its route or site: directly. In it Si41 is bonded to Cl84, Si50, Si37 and Si34; Si49 is bonded to F73, F81, Cl83 and Si48; Cl83 is bonded to Si49; Cl84 is bonded to Si41.", "eV": {"r²SCAN+rVV10": -2.88, "HSE06-D3(BJ)": -2.7, "rev-vdW-DF2": -2.57, "RPBE": -1.57}, "agreement": "The slab's 3 methods with dispersion agree on the sign, and span 0.31 eV, or 11% of r²SCAN+rVV10's value. RPBE, without dispersion, has the same sign as r²SCAN+rVV10."}], "rate_constants": {"about": "log₁₀ of rates in s⁻¹ over one saddle at one site, by harmonic transition-state theory. Each takes its method's energies, and r²SCAN+rVV10's quantum vibrations of the atoms that the zero-point terms cover, with those under 50 cm⁻¹ raised to that. The spread is that of the methods with dispersion. It isn't the whole error, since tunnelling, other paths, anharmonic motion and the other atoms' entropy are left out. None is given where a barrier is too low for the theory, or from a molecule that the method binds by under 3kT. They haven't been checked against measurements, and aren't rates of growth or etching.", "tables": [{"of": "From the gas over the saddle. It's for a free site and an ideal gas at 1 Torr, and holds while adsorbed molecules mostly desorb again. None is given where they would mostly fill the site.", "rates": [{"celsius": 25, "log10_per_second": {"r²SCAN+rVV10": -3.7, "CCSD(T) on a cluster": -14.3, "HSE06-D3(BJ)": -9.2, "rev-vdW-DF2": -2.5, "RPBE": -14.0, "ωB97M-V on a cluster": -16.6}, "spread_in_decades": 14.1}, {"celsius": 250, "log10_per_second": {"r²SCAN+rVV10": -1.1, "CCSD(T) on a cluster": -7.1, "HSE06-D3(BJ)": -4.2, "rev-vdW-DF2": -0.4, "RPBE": -6.9, "ωB97M-V on a cluster": -8.4}, "spread_in_decades": 8.0}, {"celsius": 600, "log10_per_second": {"r²SCAN+rVV10": 0.5, "CCSD(T) on a cluster": -3.1, "HSE06-D3(BJ)": -1.4, "rev-vdW-DF2": 0.9, "RPBE": -3.0, "ωB97M-V on a cluster": -3.9}, "spread_in_decades": 4.8}]}, {"of": "From the path's start over the saddle. The molecule can desorb instead, so this doesn't rank gases by how readily they react.", "rates": [{"celsius": 25, "log10_per_second": {"r²SCAN+rVV10": 2.4, "CCSD(T) on a cluster": -7.7, "HSE06-D3(BJ)": -2.8, "rev-vdW-DF2": 4.2, "RPBE": null, "ωB97M-V on a cluster": -10.2}, "spread_in_decades": 14.4}, {"celsius": 250, "log10_per_second": {"r²SCAN+rVV10": 6.4, "CCSD(T) on a cluster": 0.7, "HSE06-D3(BJ)": 3.5, "rev-vdW-DF2": 7.4, "RPBE": null, "ωB97M-V on a cluster": -0.7}, "spread_in_decades": 8.1}, {"celsius": 600, "log10_per_second": {"r²SCAN+rVV10": 8.6, "CCSD(T) on a cluster": null, "HSE06-D3(BJ)": null, "rev-vdW-DF2": null, "RPBE": null, "ωB97M-V on a cluster": null}}]}, {"of": "Backwards from the path's end over the saddle.", "rates": [{"celsius": 25, "log10_per_second": {"r²SCAN+rVV10": -35.5, "CCSD(T) on a cluster": -44.8, "HSE06-D3(BJ)": -38.6, "rev-vdW-DF2": -30.1, "RPBE": -23.0, "ωB97M-V on a cluster": -49.5}, "spread_in_decades": 19.4}, {"celsius": 250, "log10_per_second": {"r²SCAN+rVV10": -14.4, "CCSD(T) on a cluster": -19.7, "HSE06-D3(BJ)": -16.2, "rev-vdW-DF2": -11.3, "RPBE": -7.3, "ωB97M-V on a cluster": -22.4}, "spread_in_decades": 11.1}, {"celsius": 600, "log10_per_second": {"r²SCAN+rVV10": -3.2, "CCSD(T) on a cluster": -6.4, "HSE06-D3(BJ)": -4.3, "rev-vdW-DF2": -1.3, "RPBE": 1.1, "ωB97M-V on a cluster": -8.0}, "spread_in_decades": 6.7}]}]}, "states": {"about": "All of these are r²SCAN+rVV10's, unless a key names another method. An atom's number is its place in the cell, and a bonded neighbour is any atom within about 1.3 times the sum of the covalent radii, which at a saddle can be a mere contact. Energies count from the surface before the step, with any arriving gas far away. An imaginary wavenumber is from DFT's curvature along a direction that the optimiser's model gave, so its size is roughly a lower limit. A slab's gap and edges are those of the whole thin slab at its k-points, surface states and underside included, so they aren't the material's own. Those points omit Γ, so they can overstate even the slab's gap, and serve only to compare states. Where a molecule has no bound empty level, its LUMO is a state of its box. The dipole is the whole cell's, and is positive where its positive end is on top. Bader's charges are left out where their basins were doubtful, and on a slab with covalent bonds between like atoms, where their signs can mislead. Hirshfeld's are on another scale, and are usually several times smaller. ", "in_order": [{"state": "the surface before the step", "is": "a minimum", "lengths_Å": {"Si49–Si48": 2.35}, "bonded_neighbours_Å": {"Si48": "Si49 2.35, Si36 2.35, Si56 2.36, Si33 2.37", "Si49": "F81 1.58, F73 1.60, Si48 2.35, Si41 2.35"}, "hirshfeld_charges_e": {"Si48": -0.02, "Si49": 0.34}, "gap_eV": {"r²SCAN+rVV10": 1.45, "HSE06-D3(BJ)": 1.91}, "band_edges_from_the_vacuum_eV": {"r²SCAN+rVV10": {"highest_filled": -6.76, "lowest_empty": -5.31}, "HSE06-D3(BJ)": {"highest_filled": -7.13, "lowest_empty": -5.22}}, "dipole_e_Å": -1.03}, {"state": "the arriving gas", "is": "a molecule of Cl₂", "lengths_Å": {"Cl83–Cl84": 1.99}, "bonded_neighbours_Å": {"Cl83": "Cl84 1.99", "Cl84": "Cl83 1.99"}, "hirshfeld_charges_e": {"Cl83": 0.0, "Cl84": 0.0}, "homo_lumo_gap_eV": {"r²SCAN+rVV10": 3.5, "HSE06-D3(BJ)": 4.8}}, {"state": "the path's start", "is": "a minimum", "energy_eV": -0.24, "lengths_Å": {"Si49–Cl83": 4.12, "Si48–Cl84": 4.33, "Cl83–Cl84": 1.99, "Si49–Si48": 2.35}, "bonded_neighbours_Å": {"Si48": "Si49 2.35, Si36 2.36, Si56 2.36, Si33 2.37", "Si49": "F81 1.58, F73 1.60, Si41 2.34, Si48 2.35", "Cl83": "Cl84 1.99", "Cl84": "Cl83 1.99"}, "hirshfeld_charges_e": {"Si48": -0.02, "Si49": 0.32, "Cl83": 0.02, "Cl84": 0.03}, "gap_eV": {"r²SCAN+rVV10": 1.45, "HSE06-D3(BJ)": 1.91}, "dipole_e_Å": -0.99}, {"state": "the saddle", "is": "a saddle", "energy_eV": 0.33, "lengths_Å": {"Si49–Cl83": 4.02, "Si48–Cl84": 2.65, "Cl83–Cl84": 2.24, "Si49–Si48": 2.71}, "angles_deg": {"Cl84–Cl83–Si49": 27, "Si48–Si49–Cl83": 91, "Cl83–Cl84–Si48": 166, "Si49–Si48–Cl84": 49}, "bonded_neighbours_Å": {"Si48": "Si33 2.37, Si56 2.38, Si36 2.40, Cl84 2.65", "Si49": "F81 1.58, F73 1.61, Cl84 2.24, Si41 2.36", "Cl83": "Cl84 2.24", "Cl84": "Cl83 2.24, Si49 2.24, Si48 2.65"}, "hirshfeld_charges_e": {"Si48": 0.01, "Si49": 0.33, "Cl83": -0.12, "Cl84": 0.1}, "gap_eV": {"r²SCAN+rVV10": 1.08, "HSE06-D3(BJ)": 1.52}, "dipole_e_Å": -1.23}, {"state": "the path's end", "is": "a minimum", "energy_eV": -2.59, "lengths_Å": {"Si49–Cl83": 2.05, "Si48–Cl84": 2.13, "Cl83–Cl84": 3.06, "Si49–Si48": 4.09}, "bonded_neighbours_Å": {"Si48": "Cl84 2.13, Si56 2.32, Si36 2.32, Si33 2.38", "Si49": "F81 1.58, F73 1.59, Cl83 2.05, Si41 2.36", "Cl83": "Si49 2.05", "Cl84": "Si48 2.13"}, "hirshfeld_charges_e": {"Si48": 0.08, "Si49": 0.38, "Cl83": -0.04, "Cl84": 0.0}, "gap_eV": {"r²SCAN+rVV10": 1.6, "HSE06-D3(BJ)": 2.06}, "dipole_e_Å": -1.08}]}, "structures": {"about": "Positions in Å of the reacting groups and the atoms that hold them, with the vacuum along +z. The minima and saddles are r²SCAN+rVV10's. The slab is periodic in its plane, so two bonded atoms may be printed a cell apart.", "the path's start": "Si33 -0.02 5.42 12.45; Si36 2.74 2.76 12.31; Si41 4.15 6.79 13.69; Si48 1.37 4.02 13.75; Si49 2.61 5.60 14.99; Si56 0.48 2.19 14.94; F73 1.54 6.72 15.41; F81 3.22 5.07 16.34; Cl83 1.18 6.54 18.74; Cl84 0.35 4.96 17.86", "the saddle": "Si33 -0.01 5.42 12.47; Si36 2.76 2.81 12.38; Si41 4.14 6.77 13.61; Si48 1.35 4.07 13.86; Si49 2.73 5.90 15.30; Si56 0.47 2.12 14.92; F73 2.29 7.38 15.74; F81 3.73 5.32 16.38; Cl83 0.05 5.64 18.27; Cl84 0.88 5.08 16.27", "the path's end": "Si33 0.06 5.47 12.50; Si36 2.74 2.63 12.18; Si41 4.11 6.94 13.83; Si48 1.37 3.83 13.62; Si49 2.97 6.82 15.90; Si56 0.41 2.15 14.89; F73 2.89 8.37 16.23; F81 3.89 6.15 17.00; Cl83 1.06 6.18 16.26; Cl84 2.96 4.14 15.00"}, "run_times": ["search for the lowest product with the learned potential PET-MAD and D3(BJ), 2 runs (82 to 84 atoms): 148 to 163 s each on 16 vCPUs (Intel Xeon).", "relaxations with the learned potential PET-MAD and D3(BJ) (82 atoms): 197 s on 8 vCPUs (AMD EPYC).", "search for the step's paths with the learned potential PET-MAD and D3(BJ), 2 runs (84 atoms): 1,947 to 4,907 s each on 16 vCPUs (AMD EPYC, Intel Xeon).", "starts for a second search with the learned potential PET-MAD and D3(BJ), 2 runs (84 atoms): 176 to 226 s each on 8 vCPUs (AMD EPYC, Intel Xeon).", "searches for saddles and their ends with a learned potential, and not DFT, 2 runs (84 atoms): 165 to 332 s each on one shared H100.", "search for open lines to the bond with the learned potential PET-MAD and D3(BJ) (84 atoms): 528 s on 16 vCPUs (AMD EPYC).", "first guesses at the step's saddles with the learned potential PET-MAD and D3(BJ) (84 atoms): 166 s on 16 vCPUs (AMD EPYC).", "relaxations with a learned potential, and not DFT (84 atoms): 37 s on one shared H100.", "checks of the proposed structures with the learned potential PET-MAD and D3(BJ) (84 atoms): 35 s on 8 vCPUs (AMD EPYC).", "search for an intact product with the learned potential PET-MAD and D3(BJ) (84 atoms): 269 s on 16 vCPUs (AMD EPYC).", "single points of a molecule or a capped cluster in HSE06-D3(BJ), ωB97M-V, r²SCAN+rVV10, in a triple-zeta basis, in PySCF, 2 runs (2 to 20 atoms): 11 to 140 s each on 8 vCPUs (AMD EPYC, Intel Xeon).", "CCSD(T) of a molecule or a capped cluster in a triple-zeta basis, with MP2 in a quadruple-zeta one, in PySCF, 4 runs (20 to 22 atoms): 610 to 2,267 s each on 16 vCPUs (AMD EPYC).", "CCSD(T) of a molecule or a capped cluster in a triple-zeta basis, with MP2 in a quadruple-zeta one, in PySCF (2 atoms): 8 s on 8 vCPUs (Intel Xeon).", "single points of a molecule or a capped cluster in HSE06-D3(BJ), ωB97M-V, r²SCAN+rVV10, in a triple-zeta basis, in PySCF, 3 runs (22 atoms): 119 to 147 s each on 16 vCPUs (AMD EPYC, Intel Xeon)."]}